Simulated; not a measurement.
{"formula": "MnNi4Ga", "space_group": "C2/m", "property": "relaxed structure and formation energy", "method": {"name": "r²SCAN", "program": "dft", "known_error": "On magnetic metals in our tests, it missed measured formation enthalpies by 0.08 eV per atom and volumes by 2% on average. Its competing phases and elements may have used any of our builds. Put on one zero, their energies agreed within 0.13 meV per atom in nine of ten, but about one magnetic run in fifty ended in another state."}, "notes": ["A learned potential took the relaxation's first steps, and DFT finished it. No distortion of lower symmetry was looked for, except any that an order of spins or orbitals brings, so the crystal may be unstable against one.", "The hull is built from a list of measured and predicted phases of these elements, in the same method. Most of those were relaxed by a learned potential and then loosely by DFT, which in a few left the potential's cell as it was.", "In our tests the cohesive energies of 22 transition metals missed by 0.4 eV per atom on average, and a compound carries its elements' errors in proportion.", "The states at the Fermi level are averaged over about 0.1 eV.", "A label such as Ni1 counts that element's sites, in the structure's order.", "The formation energy is relative to antiferromagnetic δ-Mn (lower in r²SCAN than its usual form), ferromagnetic fcc Ni and α-Ga.", "Our list of phases has no other structure of this formula, so none was compared.", "r²SCAN can give a metal moments that are too large, or that the real one lacks, and can choose the wrong order."], "values": {"formation_energy_eV_per_atom": -0.22, "energy_above_hull_meV_per_atom": 71, "cohesive_energy_eV_per_atom": 4.33, "band_gap_eV": 0.0, "states_at_fermi_level_per_eV_per_atom": 0.65, "unenhanced_sommerfeld_coefficient_mJ_per_K2_per_mol_of_atoms": 1.53, "density_g_per_cm3": 8.75, "volume_Å3_per_atom": 11.37, "magnetic_order": "antiferromagnetic", "kind_of_order_is_decided_in_this_method": true, "net_moment_μB_per_formula_unit": 0.0, "dimensions_of_bonding": 3, "is_polar": false, "nearest_neighbours_Å": {"Ni–Ga": 2.49, "Ni–Ni": 2.49, "Mn–Ni": 2.51}, "neighbours": {"Mn": "10 Ni (8 at 2.51 and 2 at 2.54 Å) and 2 Ga at 2.58 Å [cuboctahedron]", "Ni1": "7 Ni at 2.49 to 2.59 Å, 3 Mn (2 at 2.51 and 1 at 2.54 Å) and 2 Ga at 2.51 Å [cuboctahedron]", "Ni2": "3 Ga (2 at 2.49 and 1 at 2.56 Å), 7 Ni at 2.50 to 2.59 Å and 2 Mn at 2.51 Å [cuboctahedron]", "Ga": "10 Ni (4 at 2.49, 4 at 2.51 and 2 at 2.56 Å) and 2 Mn at 2.58 Å [cuboctahedron]"}, "shortest_distances_of_other_pairs_Å": {"Mn–Mn": 3.45, "Ga–Ga": 3.45}, "lowest_mixture_of_other_formulas": [{"formula": "Ni3Ga", "space_group": "Pm-3m", "share_of_atoms": 0.333, "formation_energy_eV_per_atom": -0.278, "structure_is_from": "the Materials Project"}, {"formula": "MnNi3", "space_group": "Pm-3m", "share_of_atoms": 0.333, "formation_energy_eV_per_atom": -0.203, "structure_is_from": "the Materials Project"}, {"formula": "Ni2MnGa", "space_group": "I4/mmm", "share_of_atoms": 0.333, "formation_energy_eV_per_atom": -0.391, "structure_is_from": "the Materials Project"}], "energy_above_that_mixture_meV_per_atom": 71}, "structure": {"cell": {"a": 8.069, "b": 3.451, "c": 5.166, "beta": 108.55}, "sites": [["Mn", "2a", 0, 0, 0], ["Ni", "4i", 0.3321, 0, 0.1656], ["Ni", "4i", 0.3344, 0, 0.6651], ["Ga", "2c", 0, 0, 0.5]], "relaxed_in": "r²SCAN", "before_relaxation": {"source": "a calculated one from the Alexandria database", "space_group": "C2/m", "cell": {"a": 8.12, "b": 3.502, "c": 5.181, "beta": 108.63}, "sites": [["Mn", "2a", 0, 0, 0], ["Ni", "4i", 0.3324, 0, 0.1645], ["Ni", "4i", 0.3342, 0, 0.6692], ["Ga", "2c", 0, 0, 0.5]]}}, "run_times": {"relaxation_and_ground_state": ["The learned potential PET-OMat, first guess at the structure, which DFT may not use (6 atoms): 12 s on 4 vCPUs (AMD EPYC).", "r²SCAN single point, 6 runs (6 atoms, spin-polarised): from 9 s (162 k-points) to 20 s (576 k-points, light settings) on 4 vCPUs (AMD EPYC), summing to 98 s.", "r²SCAN single point, 9 runs (spin-polarised): from 7 s (12 atoms, 240 k-points, light settings) to 62 s (24 atoms, 200 k-points, light settings) on 16 vCPUs (AMD EPYC), summing to 2.8 min.", "r²SCAN relaxation, 3 runs (spin-polarised): from 13 s (6 atoms, 576 k-points, 6 steps) to 56 s (24 atoms, 140 k-points, 5 steps) on 16 vCPUs (AMD EPYC), summing to 88 s.", "r²SCAN single point with band energies (12 atoms, 600 k-points, bands at 416 k-points, spin-polarised): 48 s on 16 vCPUs (AMD EPYC).", "Together these used 88 vCPU-minutes."]}}